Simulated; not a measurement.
{"formula": "LiMg2Rh", "space_group": "Fm-3m", "property": "Bader charges", "method": {"name": "r²SCAN, with Bader's analysis of the density", "program": "our DFT code", "known_error": "In our tests on over 100 crystals, our DFT code's and VASP's mean charges of an element differed by 0.01 e in the median, and by about 0.3 e at most, in perchlorates, where our DFT code's match a calculation with all the electrons."}, "notes": ["A Bader charge is not an oxidation state: in a salt it's usually smaller, and in an alloy it also counts how the atoms share the space.", "Our own script averages the atoms' charges, and gives any maximum of the density on a bond between two like atoms of a non-metal or metalloid to those atoms.", "Electrons between the atoms, as in an electride, count as an atom's unless the density has a maximum there."], "values": {"mean_charges_e": {"Li": 0.83, "Mg": 1.43, "Rh": -3.69}, "mean_basin_volumes_Å3": {"Li": 3.6, "Mg": 7.1, "Rh": 46.0}}, "structure": {"cell": {"a": 6.341}, "sites": [["Li", "4a", 0, 0, 0], ["Mg", "8c", 0.25, 0.25, 0.25], ["Rh", "4b", 0.5, 0.5, 0.5]], "relaxed_in": "r²SCAN", "starting_structure": "a calculated one from the Open Quantum Materials Database"}, "ground_state": {"method": "r²SCAN", "program": "our DFT code", "energy_above_hull_meV_per_atom": 0, "magnetic_order": "none"}, "run_times": {"this_property": ["Our DFT code, r²SCAN single point with Bader charges (4 atoms, 15×15×15 k-mesh): 11 s on 4 vCPUs (Intel Xeon)."]}}